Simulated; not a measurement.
{"film": "amorphous In–Zn oxide (In:Zn = 1:5)", "defect": "an oxygen vacancy", "method": "Plane-wave PAW DFT in VASP 6.6.1, with the potentials In_d, Ga_d_GW, Zn, O and H, at 450 eV, in a periodic amorphous cell of about 72 metal atoms, made self-consistent at the one k-point (¼, ¼, ¼). Each run begins with a rough one in PBEsol, which in a charged cell gives a BRMIX warning, as it starts from neutral atoms. Every run is a single point at a structure that r²SCAN relaxed in our DFT code, in a cell that a learned potential had quenched. A defect's structure is a minimum from a search about one site. It needn't be the lowest there, nor its charge the stable one. The cell has one defect for about 100 O, and a uniform background cancels any charge. Its O are matched to the perfect film's by the least movement, which also names any vacant site, and a distance from the defect is from the nearest of that site and its H. r²SCAN and LAK are meta-GGAs, and HSE06 is a screened hybrid. A quadrupole coupling, as NMR sees it, is C_Q = eQV_zz/h, where V_zz is the largest principal value in size of the electric field gradient at the nucleus, with the atoms at rest and no spin. η is that tensor's asymmetry, from 0 to 1, and near 1 the sign of C_Q means little. Q is 2.85783 for ²H, −25.58 for ¹⁷O, 772 for ¹¹⁵In, 107 for ⁷¹Ga and 122 for ⁶⁷Zn, in mb (Pyykkö, Mol. Phys. 116, 1328, 2018), the last good to 8%. The cores are frozen, so their polarisation is left out. The atoms described are any H, any hydroxyl's O, the nearest metal to any H on metal and, where electrons are trapped, the nearby metal or pair of metals whose spheres gain most s electrons in r²SCAN. Beside an H, those must also match the metals that hold the electrons in our DFT code. If that leaves no O or no metal, the most changed one is added, which is that within 4 Å whose 1s level the defect moves most, up or down. In, Ga and Zn count as bonded to O within 2.65, 2.35 and 2.5 Å, and to H within 2.45, 2.2 and 2.25, and H to O within 1.3.", "film's_making": "The film is modelled by 6 cubic, periodic and stoichiometric cells of 150 atoms, with no surface and no hydrogen of their own. A learned potential cooled each from a melt, at 30 K/ps from 1,900 to 700 K, at no pressure. Most compositions were cooled more slowly, but those like this one then tend to crystallise. 2 more of this film's cells were dropped for beginning to crystallise. r²SCAN relaxed the cells to zero pressure, though a cube keeps a shear stress of about 1 GPa, and aged them: it put a vacancy (neutral, and +2) or a proton at each O, or a hydride beside each metal atom, relaxed, undid that and relaxed again, and kept any form that was over 0.04 eV lower with no O–O or metal–metal bond. A wider search can still find lower ones. A sputtered or ALD film isn't made so, and its structure may differ.", "known_errors": "Against PySCF's r²SCAN with all electrons in 11 small molecules, the gradients at In, Ga and Zn were on average 10 to 12% too small with the usual potentials, and 2 to 4% with semicore ones, which free the next s and p shells. With either they were about 4% too small at O, and 3% too large at H. In four cells of amorphous InGaZnO₄, semicore potentials raised In's by 10%, Ga's by 9% and Zn's by 4%. No value here is corrected for that. In five defects' cells with the usual potentials, a cutoff of 600 eV or four k-points moved an element's in r²SCAN by under 1% on average. No larger cell was tried, and no second code has repeated a film.", "lab_check": "Against seven measured couplings of Zn, Ga and O in crystalline oxides and hydroxides, r²SCAN's median miss was 20%, which misses our bar of 15%, LAK's 20% and HSE06's 18%. r²SCAN's were 20 to 26% too small at three Ga, 43% at the one Zn, and up to 17% too large at three O. With semicore potentials, which we tried afterwards, its median miss was 18%. We found none at In or H, or in a film.", "series": "Quadrupole couplings: oxygen vacancies in amorphous In–Zn oxide (In:Zn = 1:5)", "cell": {"name": "cell 1, site 148", "atoms_with_no_defect": "In12 Zn60 O78", "side_Å": 12.31, "film's_density_g/cm³": 5.92}, "charge": "0", "metals_about_the_vacant_site_in_the_perfect_film": "Zn4", "atoms_within_4_Å_of_the_defect_or_described_below,_by_their_numbers_in_this_cell,_xyz_in_Å": "the vacant site: 0.00 0.00 0.00; Zn 14: 1.02 0.76 1.19; Zn 40: 1.48 -0.89 -0.71; Zn 57: -1.18 0.94 -1.40; O 109: -0.55 1.63 2.06; O 121: 0.59 1.93 -1.80; Zn 42: -2.39 -1.24 0.83; O 105: -2.81 0.42 -0.13; O 148: -1.25 -2.55 0.02; Zn 48: -0.82 -2.18 -1.81; Zn 44: -2.13 1.92 0.96; O 107: -1.58 -0.60 -2.58; O 111: 1.75 -0.33 2.66; O 95: 1.90 -2.57 0.30; O 114: 1.07 -2.20 -2.17; O 137: 2.67 2.05 0.80; Zn 27: 1.87 0.86 -2.83; O 108: 3.05 -0.08 -1.72; Zn 41: 0.29 -3.41 0.94; O 143: -2.35 -0.67 2.72; Zn 16: 2.85 -1.67 1.69; In 5: 1.68 3.32 -0.66; O 92: -1.65 3.61 -0.02; Zn 34: 0.53 -1.42 3.70", "about_this_form": ["In r²SCAN this form's highest filled level lies over the conduction edge or within 0.3 eV of it, so in a larger cell the band may take its electrons.", "The perfect film here is a lower form of the cell, to which the search for this defect led."], "nuclei": [{"nucleus": "¹⁷O of atom 105", "is": "the most changed O within 4 Å", "neighbours_(and_how_many_O_each_metal_has)": "Zn at 1.96 Å (4 O), Zn at 1.98 Å (4 O), Zn at 2.13 Å (4 O), In at 2.17 Å (5 O)", "from_the_defect_Å": 2.84, "in_the_perfect_film": "Zn at 1.96 Å (4 O), Zn at 1.99 Å (4 O), In at 2.12 Å (5 O), Zn at 2.19 Å (5 O)", "moved_from_there_Å": 0.12, "in_the_perfect_film_in_r²SCAN": {"C_Q_MHz": -4.38, "η": 0.67}, "C_Q_MHz": {"r²SCAN": -4.25, "LAK": -4.07, "HSE06": -4.46}, "η": {"r²SCAN": 0.97, "LAK": 0.99, "HSE06": 0.94}}, {"nucleus": "⁶⁷Zn of atom 14", "is": "a metal with a share of the trapped electrons", "neighbours": "O at 1.98, 2.00 and 2.13 Å; nearest metal Zn at 2.56 Å", "from_the_defect_Å": 1.74, "in_the_perfect_film": "O at 1.96, 1.97, 1.99 and 2.03 Å; nearest metal Zn at 2.93 Å", "moved_from_there_Å": 0.28, "s_electrons_gained_in_r²SCAN": 0.06, "in_the_perfect_film_in_r²SCAN": {"C_Q_MHz": -9.5, "η": 0.73}, "C_Q_MHz": {"r²SCAN": 11.1, "LAK": 10.9, "HSE06": 11.0}, "η": {"r²SCAN": 0.12, "LAK": 0.13, "HSE06": 0.12}}, {"nucleus": "⁶⁷Zn of atom 40", "is": "a metal with a share of the trapped electrons", "neighbours": "O at 2.00, 2.00 and 2.04 Å; nearest metal Zn at 2.56 Å", "from_the_defect_Å": 1.87, "in_the_perfect_film": "O at 1.95, 1.98, 1.98 and 2.00 Å; nearest metal Zn at 2.75 Å", "moved_from_there_Å": 0.16, "s_electrons_gained_in_r²SCAN": 0.06, "in_the_perfect_film_in_r²SCAN": {"C_Q_MHz": 17.3, "η": 0.28}, "C_Q_MHz": {"r²SCAN": 17.2, "LAK": 17.9, "HSE06": 17.9}, "η": {"r²SCAN": 0.27, "LAK": 0.28, "HSE06": 0.31}}], "other_atoms_within_4_Å": {"columns": "the atom (and its neighbours), its distance from the defect in Å, C_Q in MHz in the perfect film in r²SCAN, the same here in r²SCAN, LAK and HSE06, and η here in r²SCAN", "rows": ["Zn 57 (4 O, was 5 O) 2.06 20.3 -12.7 -12.9 -12.8 0.32", "O 109 (Zn4) 2.69 -1.72 -1.85 -1.76 -1.83 0.44", "O 121 (In2Zn2) 2.71 -2.54 3.33 3.23 3.44 0.57", "Zn 42 (4 O) 2.82 20.0 32.0 32.5 32.3 0.47", "O 148 (InZn3) 2.84 -1.65 -1.35 -1.32 -1.36 0.60", "Zn 48 (4 O) 2.95 16.5 16.0 16.3 16.2 0.43", "Zn 44 (4 O) 3.02 9.2 12.2 12.5 12.6 0.71", "O 107 (Zn4) 3.09 3.49 3.32 3.15 3.43 0.21", "O 111 (Zn4) 3.21 1.53 1.58 1.52 1.65 0.35", "O 95 (Zn4) 3.21 1.93 -1.82 1.75 1.98 0.96", "O 114 (Zn4) 3.27 -1.79 1.82 1.72 1.84 0.81", "O 137 (In2Zn2) 3.46 1.56 1.89 1.85 1.91 0.52", "Zn 27 (4 O) 3.50 -19.4 -20.4 -20.7 -21.4 0.48", "O 108 (Zn4) 3.51 2.06 2.23 -2.09 -2.37 0.96", "Zn 41 (5 O, was 4 O) 3.55 13.7 17.0 17.5 17.5 0.76", "O 143 (InZn3) 3.65 4.23 4.07 3.88 4.29 0.46", "Zn 16 (4 O) 3.71 -11.7 -10.7 -10.9 -11.2 0.95", "In 5 (5 O) 3.78 -179 -142 -142 -154 0.15", "O 92 (Zn4) 3.97 2.04 1.95 1.82 2.02 0.84", "Zn 34 (4 O) 4.00 14.9 15.2 15.5 15.6 0.84"]}, "run_times": ["r²SCAN ground state, with core levels and field gradients, in VASP, 2 runs (149 to 150 atoms): 448 to 460 s each on 16 vCPUs (Intel Xeon).", "LAK ground state, with core levels and field gradients, in VASP (149 atoms): 809 s on 16 vCPUs (AMD EPYC).", "HSE06 ground state, with core levels and field gradients, in VASP (149 atoms): 2,378 s on 16 vCPUs (AMD EPYC)."]}